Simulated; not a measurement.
{"formula": "LuAgO2", "space_group": "R-3m", "property": "refractive index and optical absorption", "method": {"name": "r²SCAN by independent particles, moved to HSE06's gap, without excitons, local fields, phonons or spin–orbit coupling", "program": "dft", "known_error": "In our tests on 54 crystals with direct gaps over 1.2 eV, it missed the refractive index measured below the gap by 3% on average, while Abbe numbers were about a quarter too high, and absorption near the edge was often only half the measured."}, "notes": ["r²SCAN puts lutetium's filled 4f level too high, so it may form the valence top here or mix into it, where a real crystal's doesn't.", "The onsets share the error of HSE06's gap. In our tests on 80 compounds of Cu or Ag, HSE06 missed the measured gap by 0.35 eV on average, and was usually too narrow.", "The remaining notes are on the crystal's structure and ground state.", "r²SCAN puts Cu's and Ag's filled d levels too high, so such a compound's gap is typically 0.8 to 1.5 eV too narrow, and can close."], "caution": "Some of these results are doubtful; see the notes after them.", "structure": {"cell": {"a": 3.4, "c": 18.7}, "sites": [["Ag", "3a", 0, 0, 0], ["Lu", "3b", 0, 0, 0.5], ["O", "6c", 0, 0, 0.1106]], "relaxed_in": "r²SCAN", "starting_structure": "a calculated one from the Materials Project"}, "values": {"refractive_index_at_long_wavelengths": 2.12, "electronic_permittivity": 4.49, "refractive_index_at_589_nm": 2.19, "refractive_index_at_589_nm_by_polarisation": {"across c": 2.22, "along c": 2.13}, "birefringence_at_long_wavelengths": 0.067, "birefringence_at_589_nm": 0.085, "abbe_number": 21, "onset_of_direct_absorption_at_1_per_μm_eV": 4.4, "onset_above_band_gap_eV": 0.9, "onset_of_direct_absorption_at_10_per_μm_eV": 4.62, "direct_absorption_at_589_nm_per_μm": 0, "efficiency_of_an_ideal_solar_cell_0.5_μm_thick_by_direct_absorption_percent": 0.0}, "ground_state": {"method": "r²SCAN", "program": "dft", "energy_above_hull_meV_per_atom": 0, "magnetic_order": "none"}, "notes_on_the_results": {"notes": ["Every transition is moved up by 1.10 eV, which makes the least direct gap 4.37 eV, as in HSE06. The band gap in HSE06 is 3.50 eV, and without phonons nothing is absorbed between the two.", "The transition across r²SCAN's least direct gap, at Γ, is allowed: its Kane energy 2|p|²/m is 1.32 eV, as a mean over polarisations (2.0 across c and 0.00 along c). That is summed over the 2 transitions within about 0.03 eV of the lowest.", "Some polarisation reaches 1 per μm at 4.38 eV, and at 4.59 eV all of them do, a spread of 0.21 eV. By axis, it is first reached at 4.38 eV across c and 4.59 eV along c.", "Up to 11 eV, the mean ε₂, smoothed, has peaks of 9.4 at 5.3 eV, 4.4 at 7.5 eV and 3.3 at 10.3 eV.", "Spin–orbit coupling, which is left out, narrows the band gap by 0.06 eV, and may move the onsets by as much."]}, "run_times": {"this_property": ["HSE06 single point with band energies (4 atoms, 196 k-points, bands at 4 k-points): 10 s on 16 vCPUs (AMD EPYC).", "r²SCAN single point with independent-particle optics, 2 runs (4 atoms, 256 k-points): 6 s (1 k-point for the optics, 13 empty bands) and 72 s (19 empty bands) on 4 vCPUs (AMD EPYC).", "Together these used 7.9 vCPU-minutes."]}}